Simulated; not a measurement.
{"formula": "BaCa2La", "space_group": "R3m", "property": "relaxed structure and formation energy", "method": {"name": "r²SCAN", "program": "dft", "known_error": "On alloys and other crystals with few anions or none in our tests, it missed measured formation enthalpies by 0.05 eV per atom and volumes by 1.5% on average. Its competing phases and elements may have used any of our builds. Put on one zero, their energies agreed within 0.13 meV per atom in nine of ten, but about one magnetic run in fifty ended in another state."}, "notes": ["A learned potential took the relaxation's first steps, and DFT finished it. No distortion of lower symmetry was looked for, except any that an order of spins or orbitals brings, so the crystal may be unstable against one.", "The hull is built from a list of measured and predicted phases of these elements, in the same method. Most of those were relaxed by a learned potential and then loosely by DFT, which in a few left the potential's cell as it was.", "The states at the Fermi level are averaged over about 0.1 eV.", "A label such as Ca1 counts that element's sites, in the structure's order.", "Our list of phases has no other structure of this formula, so none was compared.", "r²SCAN can give a metal moments that are too large, or that the real one lacks, and can choose the wrong order."], "structure": {"cell": {"a": 4.013, "c": 39.864}, "sites": [["Ba", "3a", 0, 0, 0], ["Ca", "3a", 0, 0, 0.246], ["Ca", "3a", 0, 0, 0.4222], ["La", "3a", 0, 0, 0.8334]], "relaxed_in": "r²SCAN", "before_relaxation": {"source": "a calculated one from the Alexandria database", "space_group": "R3m", "cell": {"a": 3.937, "c": 39.463}, "sites": [["Ba", "3a", 0, 0, 0], ["Ca", "3a", 0, 0, 0.2456], ["Ca", "3a", 0, 0, 0.4207], ["La", "3a", 0, 0, 0.8328]]}}, "values": {"formation_energy_eV_per_atom": 0.058, "energy_above_hull_meV_per_atom": 58, "cohesive_energy_eV_per_atom": 2.48, "band_gap_eV": 0.0, "states_at_fermi_level_per_eV_per_atom": 0.45, "unenhanced_sommerfeld_coefficient_mJ_per_K2_per_mol_of_atoms": 1.07, "density_g_per_cm3": 3.19, "volume_Å3_per_atom": 46.33, "magnetic_order": "ferromagnetic", "kind_of_order_is_decided_in_this_method": true, "net_moment_μB_per_formula_unit": 0.67, "dimensions_of_bonding": 3, "is_polar": true, "nearest_neighbours_Å": {"Ca–La": 3.87, "Ba–Ba": 4.01}, "neighbours": {"Ba": "6 Ba at 4.01 Å and 6 Ca (3 at 4.18 and 3 at 4.23 Å) [anticuboctahedron]", "Ca1": "3 La at 3.92 Å, 6 Ca at 4.01 Å and 3 Ba at 4.18 Å [anticuboctahedron]", "Ca2": "3 La at 3.87 Å, 6 Ca at 4.01 Å and 3 Ba at 4.23 Å [cuboctahedron]", "La": "6 Ca (3 at 3.87 and 3 at 3.92 Å) and 6 La at 4.01 Å [cuboctahedron]"}, "lowest_mixture_of_other_formulas": [{"formula": "Ca", "share_of_atoms": 0.5}, {"formula": "Ba", "share_of_atoms": 0.25}, {"formula": "La", "share_of_atoms": 0.25}], "energy_above_that_mixture_meV_per_atom": 58}, "notes_on_the_results": {"notes": ["The formation energy is relative to bcc Ba, fcc Ca and double hcp La."]}, "run_times": {"relaxation_and_ground_state": ["The learned potential PET-MAD, first guess at the structure, which DFT may not use (4 atoms): 9 s on 4 vCPUs (AMD EPYC).", "r²SCAN single point, 5 runs: from 12 s (4 atoms, 196 k-points, light settings) to 78 s (8 atoms, 100 k-points, spin-polarised, light settings) on 4 vCPUs (Intel Xeon), summing to 4.5 min.", "r²SCAN single point, 4 runs (spin-polarised, light settings): from 13 s (8 atoms, 100 k-points) to 7.3 min (16 atoms, 400 k-points) on 16 vCPUs, summing to 11 min.", "r²SCAN relaxation, 4 runs (spin-polarised): from 23 s (4 atoms, 256 k-points, 9 steps) to 2.7 min (4 atoms, 1,352 k-points, 6 steps) on 16 vCPUs, summing to 5.7 min.", "r²SCAN single point with band energies (4 atoms, 1,352 k-points, bands at 111 k-points, spin-polarised): 25 s on 16 vCPUs (AMD EPYC).", "Together these used 5.0 vCPU-hours."]}}